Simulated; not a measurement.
{"fragment": "CH3", "formula": "CH3", "covered_by": "O*, 15 in the cell, or 13.5 a nm²", "face": "Mo(321)", "about": "Part of a network of reactions for the thermal atomic layer deposition of Mo on itself. The slab was cut from the crystal at rev-vdW-DF2's lattice (a = 3.149 Å), and is 8.2 Å thick, with its lowest 45% of atoms held. It has narrow (110) terraces, between close-packed steps. In rev-vdW-DF2's tests of this slab with Cl, CO and an adatom, a finer k-mesh than the energies' moved an energy of adsorption by up to 0.02 eV (0.9%), a wider cell (where the site was the same) by 0.010 eV (0.5%), and more held layers by 0.007 eV (0.4%), where the percentages are of those energies' mean size.", "method": "Plane-wave PAW DFT in our DFT code. rev-vdW-DF2 made the structures and vibrations, from starts that learned potentials proposed, and r²SCAN+rVV10, optB88-vdW and RPBE are single points on those structures. optB88-vdW is close kin to rev-vdW-DF2, so their agreement shows little. RPBE has no dispersion, so it binds large fragments too weakly, to the slab and to each other. A star marks what is adsorbed. Energies are electronic, with no zero-point energy unless they say so. PET-MAD ran with D3 dispersion. The slab is Mo66, with its lowest 30 atoms held, in a cell of 1.11 nm² by 25 Å, with a dipole correction. Its k-mesh is 2×2 shifted for structures and 3×3 for energies, which are extrapolated from a Gaussian smearing of 0.2 eV. Each energy had a search for lower electronic states. rev-vdW-DF2's also tested for a magnet, and the other methods have spin only where it found one. In a bond or a structure the slab's atoms are marked (s) and the layer's (l), and z is from the slab's highest atom under the layer alone. Atoms count as bonded within 1.22 times the sum of their covalent radii plus 0.1 Å, and hollows of different stacking aren't told apart. Wavenumbers are with the slab held still, so by the reduced mass the stretch of a bond to one of its atoms is too low, by up to about half where that atom is much the lighter. The layer is held still too, so the stretch of a heavy atom's bond to one of its light atoms can be several times too low. The layer's copies are spectators, and whatever the equation names is added to them. Every structure has that same count, which stay whole on the slab but are arranged anew, and its energy is taken against the layer alone, as its own search arranged it, which needn't be the lowest way. What is added can squeeze the spectators into the rest of a small cell, which can cost more than on a wide face at this coverage. Only a metal atom that is added, bare or in a complex, may bond to spectators, and not if one of its ligands is their like. Any other bond to one counts as another species, and so as another step. Whether such a layer would form, or last at a process's temperature, isn't tested here.", "the_layer_alone_in_rev-vdW-DF2": {"copies_by_their_bonds": {"O to 3 Mo": 7, "O to 4 Mo": 5, "O to 2 Mo": 3}}, "known_errors": ["Against 9 binding energies of H, O and small molecules on Ru, Rh and Ir, derived from measurements, the mean absolute error was 0.33 eV (29% of the mean size) in rev-vdW-DF2, 0.49 (43%) in r²SCAN+rVV10, 0.33 (29%) in optB88-vdW and 0.29 (25%) in RPBE. In rev-vdW-DF2, all of them were too strong. RPBE's error is mostly that of NH₃ and two alkanes, which it binds too weakly or not at all. In rev-vdW-DF2, 7 differences between them of over 0.2 eV (0.61 on average) were 25% off, and 100% had the right sign. So rev-vdW-DF2 missed our pass mark (0.2 eV and 25%, with differences under 50% off and 85% right in sign). Trends between faces are barely tested. No measured case had a halogen, a precursor or a large ligand, or was on Mo or a compound.", "That check is of clean faces. Among spectators only two values were checked, water's binding among O on Ru and CO's barrier to burning among O on Rh (with 0.44 of a layer, against the measured 0.5), and the mean absolute error was 0.18 eV (20% of the mean size) in rev-vdW-DF2, 0.33 (37%) in r²SCAN+rVV10, 0.18 (21%) in optB88-vdW and 0.27 (30%) in RPBE. These are too few for a pass.", "A lower arrangement may exist. A fragment that is no step's reactant has seldom had such a start.", "Of 161 random states and tops on covered faces, a search twice as long from another seed found one lower by over 0.1 eV for 29 (18%), by 1.12 eV at most, and only a higher one for 25. It found one for 1 of the 2 that had none.", "In 14 random cases with no spin in the narrower cells, VASP's r²SCAN+rVV10 gave the saddles' heights over their two ends within 0.008 eV of this program's on average (1.0% of their mean size), and 0.04 eV at worst."], "search": "The learned potential PET-MAD relaxed 68 starts, and then 32 changes to the lowest. One more had DFT's state on the clean face, held while the spectators settled. Some were set aside, as it bonded to a spectator (10 starts); one of the slab's atoms left its site (1 start). Another learned potential relaxed the lowest again. DFT relaxed 4 of the proposed structures.", "reaction": "CH3(g) → CH3*", "in_rev-vdW-DF2": {"bonded": "C to 2 Mo", "bonded_on_the_clean_face": "C to 2 Mo", "bonds_to_the_slab_Å": {"C1–Mo(s)": [2.25, 2.4]}, "own_bonds_Å": {"C1–H2": 1.1, "C1–H3": 1.12, "C1–H4": 1.1}, "bader_charge_e": -0.27, "bader_charges_e": {"C1": -0.43, "H2": 0.07, "H3": 0.02, "H4": 0.07}, "work_function_eV": {"the_layer_alone": 6.05, "with_it": 5.92}, "wavenumbers_cm-1": "185 218 238 412 565 695 1183 1326 1376 2750 2986 3062", "to_the_nearest_spectators_Å": ["C1–O(l) 2.83", "C1–O(l) 2.86", "C1–O(l) 2.90"], "structure_Å": "C1 0.00 0.00 1.65; H2 0.38 1.01 1.88; H3 0.81 -0.71 1.97; H4 -0.87 -0.27 2.27; Mo(s) 0.58 -1.13 -0.21; Mo(s) -1.41 0.74 -0.13; O(l) -0.83 -2.41 0.43; O(l) 2.00 0.40 -0.35; O(l) -2.15 1.90 1.22"}, "run_times": ["a search for a fragment's layers with the learned potential PET-MAD (92 atoms): 1,956 s on 16 vCPUs (AMD EPYC).", "anneals by molecular dynamics, and relaxations with a learned potential, and not DFT (81 atoms): 141 s on one shared H100.", "relaxations with a learned potential, and not DFT, 2 runs (81 to 85 atoms): 1 to 2 s each on one shared H100.", "rev-vdW-DF2 relaxation of a slab in our DFT code, 8 runs (81 to 85 atoms): 82 to 216 s each on 16 vCPUs (AMD EPYC, Intel Xeon).", "rev-vdW-DF2 single point on a slab in our DFT code, with a search for lower electronic states, 3 runs (81 to 85 atoms): 31 to 520 s each on 16 vCPUs (AMD EPYC).", "a search for a fragment's poses with the learned potential PET-MAD (70 atoms): 120 s on 16 vCPUs (Intel Xeon).", "a search for a fragment's poses among spectators with the learned potential PET-MAD (85 atoms): 368 s on 16 vCPUs (Intel Xeon).", "a search for spectators' places around a held fragment with the learned potential PET-MAD (85 atoms): 144 s on 16 vCPUs (Intel Xeon).", "r²SCAN+rVV10 single point on a slab in our DFT code, with a search for lower electronic states, 2 runs (81 to 85 atoms): 199 to 501 s each on 16 vCPUs (AMD EPYC, Intel Xeon).", "optB88-vdW single point on a slab in our DFT code, with a search for lower electronic states, 2 runs (81 to 85 atoms): 64 to 76 s each on 16 vCPUs (AMD EPYC).", "RPBE single point on a slab in our DFT code, with a search for lower electronic states, 2 runs (81 to 85 atoms): 53 to 60 s each on 16 vCPUs (AMD EPYC).", "rev-vdW-DF2 force constants of an adsorbate by finite differences in our DFT code (85 atoms): 512 s on 16 vCPUs (Intel Xeon)."]}